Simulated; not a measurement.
{"formula": "LaZrFe2Ge2C", "space_group": "Cm", "property": "altermagnetism and spin splitting", "method": {"name": "r²SCAN", "program": "dft", "known_error": "Its classing of a given order agreed with a second analysis for all 137 antiferromagnets in our tests, so it is as sure as the calculated order and structure."}, "notes": ["These values belong to the calculated collinear order, which may well not be the real one, and another order would have others.", "In the calculated order, spins are parallel out to 2.69 Å, and opposed in all of the Fe1–Fe2 pairs at 3.79 Å and in none of the Fe1–Fe1 pairs at 3.81 Å. An element's sites are numbered as they come in the structure. The real crystal's pattern can be another.", "The remaining notes are on the crystal's structure and ground state.", "r²SCAN puts the magnetic metals Cr, Fe and Co too low in energy beside many of their compounds, so one that has been made can seem unstable, most of all where that element is among its competing phases.", "r²SCAN can give a metal moments that are too large, or that the real one lacks, and can choose the wrong order."], "structure": {"cell": {"a": 10.748, "b": 3.809, "c": 7.064, "beta": 125.67}, "sites": [["La", "2a", 0, 0, 0], ["Zr", "2a", 0.123, 0, 0.5691], ["Fe", "2a", 0.367, 0, 0.2183], ["Fe", "2a", 0.7679, 0, 0.369], ["Ge", "2a", 0.412, 0, 0.6058], ["Ge", "2a", 0.7073, 0, 0.9539], ["C", "2a", 0.5762, 0, 0.3311]], "relaxed_in": "r²SCAN", "starting_structure": "a calculated one from the Open Quantum Materials Database"}, "values": {"is_altermagnet": false, "largest_spin_moment_within_a_sphere_μB": 2.43}, "ground_state": {"method": "r²SCAN", "program": "dft", "energy_above_hull_meV_per_atom": 188, "magnetic_order": "antiferromagnetic"}, "notes_on_the_results": {"notes": ["It isn't an altermagnet, since a translation takes one spin's atoms to the other's, which makes the two spins' bands the same at every k-point. None of the orders that were searched is one."]}}